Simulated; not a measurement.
{"formula": "Sr3Sc2O5Br2", "space_group": "I4/mmm", "property": "band gap under pressure", "method": {"name": "r²SCAN+rVV10, from cells of slightly less and more volume with the shape and atoms relaxed, at 0 K", "program": "dft", "known_error": "In our tests of r²SCAN on nine mostly stiff crystals without moments, the gap's dE/d ln V was on average 1.0 eV from the measured one and its dE/dP 7 meV per GPa, though a soft crystal's error per GPa can be many times that."}, "notes": ["The remaining notes are on the crystal's structure and ground state.", "The gap in r²SCAN+rVV10 is typically 20 to 30% too narrow, by our tests."], "caution": "Some of these results are doubtful; see the notes after them.", "structure": {"cell": {"a": 4.114, "c": 24.707}, "sites": [["Sr", "2a", 0, 0, 0], ["Sr", "4e", 0, 0, 0.1505], ["Sc", "4e", 0, 0, 0.4206], ["O", "2b", 0, 0, 0.5], ["O", "8g", 0, 0.5, 0.0894], ["Br", "4e", 0, 0, 0.2973]], "relaxed_in": "r²SCAN+rVV10", "starting_structure": "a calculated one, made by putting other elements into a structure from the Materials Project or the Crystallography Open Database and relaxing it with the learned potential PET-OMat"}, "values": {"gap_slope_with_pressure_meV_per_GPa": 17.5, "gap_slope_with_log_volume_eV": -0.94, "least_direct_gap_slope_with_log_volume_eV": -0.36, "hydrostatic_bulk_modulus_GPa": 53.3}, "ground_state": {"method": "r²SCAN+rVV10", "program": "dft", "energy_above_hull_meV_per_atom": 1, "band_gap_eV": 4.61, "magnetic_order": "none"}, "notes_on_the_results": {"notes": ["With 2% less and more volume (steps of 0.02 in ln V), and the shape and atoms relaxed, the pressure changes by +1.24 and −0.89 GPa, which is a bulk modulus of 53.3 GPa. Each 1% of volume changes a by 0.12% and c by 0.77%.", "The r²SCAN+rVV10 gap changes by +21 meV when squeezed and by −16 meV when stretched, so dE/d ln V is −0.94 eV and dE/dP is 17.5 meV per GPa.", "The least direct gap changes by +6 meV when squeezed and by −8 meV when stretched, so its dE/d ln V is −0.36 eV and its dE/dP is 6.7 meV per GPa.", "A slope of under 1 eV in the volume is within the method's error, so even its sign is unsure.", "The remaining notes are on the crystal's structure and ground state.", "The crystal's strongest bonds, judged by their lengths, formed layers before its relaxation, and now form a three-dimensional network."]}, "run_times": {"this_property": ["r²SCAN+rVV10 relaxation in a fixed cell, 7 runs (12 atoms, 243 k-points): from 10 s to 16 s (both of those: 5 steps) on 16 vCPUs (Intel Xeon), summing to 89 s.", "r²SCAN+rVV10 single point with band energies, 3 runs (12 atoms, 49 k-points, bands at 27 k-points): 10 s each on 4 vCPUs (Intel Xeon), summing to 30 s.", "Together these used 26 vCPU-minutes."]}}